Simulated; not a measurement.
{"formula": "Mo2RuB2", "space_group": "Pnnm", "property": "surface energy and work function", "of": {"face": "(1 1 0)", "termination": "Ru, with Mo at 0.43 Å beneath it as cut"}, "method": {"name": "r²SCAN on a slab", "program": "dft", "known_error": "In our r²SCAN tests, work functions were 0.2 eV too low on average and up to 0.7 (37 faces of 16 crystals), and five elements' mean surface energies within 21% of measurement; compounds' are untested."}, "notes": ["The surface stress is rough: in our test on one face of a metal, it went from 0.8 to 1.9 N/m with the mesh and the thickness.", "The cut isn't flat, but goes round some atoms.", "The cut breaks 32.1 Mo–Ru (2.76 to 2.80 Å), 10.7 Mo–B (2.56 to 2.68 Å), 10.7 Mo–Mo (2.82 Å), 5.3 Ru–B (2.44 Å) and 5.3 Ru–Ru (2.71 Å) bonds per nm², for the two new faces together.", "The slab is bare and stoichiometric. A learned potential (PET-OMat) chose its cut and starting positions, from which r²SCAN relaxed it. A reconstruction may have been missed, and no other thickness was tried."], "values": {"surface_energy_J_per_m2": 3.04, "work_function_eV": 4.15, "tensile_surface_stress_averaged_over_directions_N_per_m": 2.2, "outer_atoms_move_out_from_slab_middle_A": {"Ru": -0.14}}, "structure": {"cell": {"a": 7.473, "b": 9.578, "c": 3.077}, "sites": [["Mo", "4g", 0.0775, 0.1389, 0], ["Mo", "4g", 0.3075, 0.8693, 0], ["Ru", "4g", 0.1187, 0.6069, 0], ["B", "4g", 0.3788, 0.2662, 0], ["B", "4g", 0.3857, 0.46, 0]], "relaxed_in": "r²SCAN", "starting_structure": "a calculated one from the Materials Project", "slab": {"atoms": 40, "thickness_A": 11.8, "surface_cell": {"a": 3.08, "b": 12.15, "gamma": 90.0}}}, "ground_state": {"method": "r²SCAN", "program": "dft", "energy_above_hull_meV_per_atom": 15, "magnetic_order": "none"}, "run_times": {"this_property": ["The learned potential PET-OMat, first guess at the structure, which DFT may not use (20 atoms): 13 s on 4 vCPUs (AMD EPYC).", "The learned potential PET-OMat, screening and relaxations of candidate slabs, 4 runs (at most 112 atoms): from 80 s (1 face) to 4.3 min (14 faces) on 16 vCPUs (AMD EPYC), summing to 9.2 min.", "r²SCAN relaxation in a fixed cell, 3 runs (40 atoms, cell with vacuum): from 28 s (60 k-points, 5 steps) to 48 s (48 k-points, 6 steps) on 16 vCPUs, summing to 2.0 min.", "r²SCAN single point, 3 runs: from 22 s (20 atoms, 1,008 k-points) to 54 s (40 atoms, 108 k-points, cell with vacuum) on 16 vCPUs (AMD EPYC), summing to 1.9 min.", "r²SCAN single point, 3 runs: from 84 s (20 atoms, 990 k-points) to 3.3 min (40 atoms, 90 k-points, cell with vacuum) on 4 vCPUs, summing to 6.8 min.", "Together these used 4.0 vCPU-hours.", "These runs were for 3 cuts of its faces together."]}}